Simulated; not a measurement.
{"formula": "Rb3CuMn2Br9", "space_group": "P-3m1", "property": "band gap", "method": {"name": "HSE06, without phonons or spin–orbit coupling", "program": "dft", "known_error": "In our tests HSE06 and r²SCAN disagreed on which magnets are half-metals, as on Co₂MnSi and Co₂FeSi, and we have no test of one spin's gap against measurement."}, "notes": ["HSE06 exaggerates a metal's splitting of the spins, and can make a half-metal of one that really has no such gap, or no moments.", "The calculation keeps the crystal's symmetry, so it could miss a gap that needs orbitals or charges to order, or atoms to pair.", "The remaining notes are on the crystal's structure and ground state.", "r²SCAN binds monovalent Cu in halides too weakly against divalent Cu and the metal, by 0.3 to 0.5 eV for each Cu atom in our tests against measurement. So it makes the real CuCl, CuBr and CuI unstable, and halides with less Cu too stable.", "r²SCAN+U+rVV10 can choose the wrong magnetic order, or give one to a crystal that really has none."], "caution": "The crystal's structure or ground state is in some doubt; see the notes after the results.", "structure": {"cell": {"a": 7.409, "c": 9.082}, "sites": [["Rb", "1a", 0, 0, 0], ["Rb", "2d", "1/3", "2/3", 0.3355], ["Cu", "1b", 0, 0, 0.5], ["Mn", "2d", "1/3", "2/3", 0.8257], ["Br", "3e", 0.5, 0, 0], ["Br", "6i", 0.1645, 0.8355, 0.6638]], "relaxed_in": "r²SCAN+U+rVV10 (U = 1.7 eV on Mn)", "starting_structure": "a calculated one from the Alexandria database"}, "values": {"band_gap_eV": 0.0, "gap_of_one_spin_eV": 4.45}, "ground_state": {"method": "r²SCAN+U+rVV10", "program": "dft", "energy_above_hull_meV_per_atom": 24, "band_gap_eV": 0.0, "magnetic_order": "ferrimagnetic"}, "notes_on_the_results": {"notes": ["It is a half-metal in HSE06: the minority spin has a gap of 4.45 eV, with the Fermi level about 1.1 eV above the gap's lower edge.", "In r²SCAN+U+rVV10 it is a half-metal too.", "The remaining notes are on the crystal's structure and ground state.", "The Mn ions lie on a symmetry axis and, by a rough count from the net moment, may have their d level partly filled, and no run started from a Jahn–Teller distortion that alternates from ion to ion. So r²SCAN+U+rVV10 could have missed a gap that needs such a distortion, or an order of the orbitals or charges.", "The ground state's Fermi level lies about 0.5 eV below a gap of about 1.4 eV, with 1 hole between them for every 15 atoms.", "The crystal comes out as a metal with its U, which suits insulators: a U favours moments, and an order of charges or orbitals that would open a gap can be missed."]}, "run_times": {"this_property": ["HSE06 single point with band energies (15 atoms, 36 k-points, bands at 4 k-points, spin-polarised): 3.7 min on 16 vCPUs (Intel Xeon).", "HSE06 single point with band energies (15 atoms, 36 k-points, bands at 4 k-points, spin-polarised): 2.7 min on 32 vCPUs (Intel Xeon).", "PBEsol+U single point, 2 runs (15 atoms, 9 k-points, spin-polarised): 9 to 10 s each on 4 vCPUs (Intel Xeon).", "PBEsol+U search for the lowest filling of the orbitals (15 atoms, 9 k-points, spin-polarised, light settings): 38 s on 4 vCPUs (Intel Xeon).", "Together these used 2.5 vCPU-hours."]}}